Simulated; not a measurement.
{"formula": "Ca5Ir3O12", "space_group": "P-62m", "property": "orbital make-up of the electronic states", "method": {"name": "r²SCAN, with Löwdin's projections of the states", "program": "our DFT code", "known_error": "In our tests on 61 crystals, our DFT code and VASP agreed within 0.05 eV on a centre and 1 point on a share nine times in ten, but another choice of orbitals often changes a share by 10 to 60% of itself, and typically moves a centre by 0.1 eV, or by 0.3 for an early metal's d and 0.7 for a metal's p."}, "notes": ["Our DFT code projects the states on free atoms' orbitals, made orthogonal by Löwdin's method, and our own script averages over energy, so counts and shares are approximate.", "A shell's centre is the mean energy of the middle 80% of its filled states, over all its element's atoms, and its marks are the means around their 10% and 90% points. Its count includes its share of the bonds, so a formally empty shell has one too.", "What a shell has below the lowest energy that is counted, as in the 2s bands of N, O and F, is left out, so its count can be short.", "Energies are from the Fermi level, and states are counted down to −12 eV. A shell may have gaps between its marks, so its centre is a mean and needn't be a level. Weight in a distant band can pull a mark far out, and the centre too.", "Densities of states are of both spins, and are converged to about 5%, except beside narrow peaks and in dips. Those at the Fermi level are averaged over about 0.1 eV, so beside a steep edge they take in its tail.", "The rest of the states lies in shells that aren't named, such as most elements' outer s, or in no orbital, as between the atoms. Most metals' empty p shells aren't projected on, so their neighbours' counts and shares take in part of that weight.", "The empty d shell of Ca is projected on for the shares, and not for the counts.", "The d shell of Ca is wide enough to take in part of the neighbours' states, so its weight at the Fermi level can be too high.", "These states are calculated without spin–orbit coupling, which would split Ir 5d.", "The remaining notes are on the crystal's structure and ground state.", "Without a U, r²SCAN can turn an insulating oxide or halide with moments into a metal.", "The magnetic orders were compared without spin–orbit coupling, which is strong on Ir, and can change which is lowest.", "r²SCAN can give a metal moments that are too large, or that the real one lacks, and can choose the wrong order."], "caution": "The crystal's structure or ground state is in some doubt; see the notes after the results.", "structure": {"cell": {"a": 9.393, "c": 3.205}, "sites": [["Ca", "2c", "1/3", "2/3", 0], ["Ca", "3f", 0.285, 0, 0], ["Ir", "3g", 0.6683, 0, 0.5], ["O", "3f", 0.538, 0, 0], ["O", "3f", 0.8017, 0, 0], ["O", "6k", 0.2058, 0.4452, 0.5]], "relaxed_in": "r²SCAN", "starting_structure": "a calculated one from the Open Quantum Materials Database"}, "values": {"filled_shells": {"Ir 5d": {"electrons_per_atom": 6.5, "centre_eV": -4.18, "lower_mark_eV": -7.0, "upper_mark_eV": -0.7}, "O 2p": {"electrons_per_atom": 5.1, "centre_eV": -3.94, "lower_mark_eV": -6.6, "upper_mark_eV": -1.8}}, "states_at_the_fermi_level_per_eV_per_atom": 0.15, "mean_states_per_eV_per_atom_in_ranges_from_the_fermi_level": {"−1.5 to 0 eV": 0.39, "−0.3 to 0 eV": 0.17, "0 to 0.3 eV": 0.32, "0 to 1.5 eV": 0.17}, "shares_at_the_fermi_level_percent": {"Ir 5d": 59, "O 2p": 36, "Ca 3d": 3, "the rest": 2}, "states_at_the_fermi_level_per_eV_per_atom_of_its_element": {"Ca 3d": 0.02, "Ir 5d": 0.58, "O 2p": 0.09}}, "ground_state": {"method": "r²SCAN", "program": "our DFT code", "energy_above_hull_meV_per_atom": 0, "magnetic_order": "ferrimagnetic", "kind_of_order_is_decided_in_this_method": false}, "notes_on_the_results": {"notes": ["Within 1.5 eV of the Fermi level the density of states, per eV and atom and averaged over about 0.1 eV, is highest (0.81) at −1.15 eV. It stays above half of that from −1.33 to −0.53 eV. Within 1.5 eV of the Fermi level it is lowest (0.000) at the upper end of that range.", "The remaining notes are on the crystal's structure and ground state.", "The magnetic order is undecided, since the lowest states are too close to rank with confidence.", "Spin–orbit coupling takes the ground state's density of states at the Fermi level from 0.15 to 0.20 per eV per atom."]}, "run_times": {"this_property": ["Our DFT code, r²SCAN single point with density of states, 2 runs (20 atoms, 275 k-points, 1,280-point k-mesh for the density of states, spin-polarised): 2.0 to 2.1 min each on 16 vCPUs (AMD EPYC).", "Of these, the runs added for the analysis of the shells used 34 vCPU-minutes.", "Of these, the runs added for the analysis of the Fermi level used 32 vCPU-minutes."]}}